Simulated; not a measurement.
{"formula": "Na3YI6", "space_group": "C2", "property": "band gap", "method": {"name": "HSE06, without phonons or spin–orbit coupling, but for the values that name the coupling", "program": "dft"}, "notes": ["The change that spin–orbit coupling makes to the gap is from HSE06 made self-consistent with it.", "Coordinates of k are in the reciprocal axes of the conventional cell."], "structure": {"cell": {"a": 7.752, "b": 13.359, "c": 7.692, "beta": 110.04}, "sites": [["Na", "2a", 0, 0, 0], ["Na", "2a", 0, 0.3352, 0], ["Na", "2b", 0, 0.8382, 0.5], ["Y", "2a", 0, 0.6671, 0], ["I", "4c", 0.2374, 0.6675, 0.7575], ["I", "4c", 0.2435, 0.8267, 0.2472], ["I", "4c", 0.2434, 0.508, 0.2468]], "relaxed_in": "r²SCAN+rVV10", "starting_structure": "a guess, made by putting other elements into another crystal's structure, and relaxing or resizing it with learned potentials"}, "values": {"band_gap_eV": 4.24, "gap_type": "indirect", "valence_top_at": "Γ", "conduction_bottom_at": "zone-boundary point k = (0, 1, 0)", "least_direct_gap_eV": 4.31, "least_direct_gap_at": "zone-boundary point k = (0, 1, 0)", "band_gap_with_spin_orbit_eV": 3.89, "least_direct_gap_with_spin_orbit_eV": 4.12}, "ground_state": {"method": "r²SCAN+rVV10", "program": "dft", "energy_above_hull_meV_per_atom": 9, "band_gap_eV": 3.63, "band_gap_with_spin_orbit_eV": 3.3, "magnetic_order": "none"}, "notes_on_the_results": {"on_the_method": {"known_error": "In our tests on ten ionic halides to which it gave 4 to 6 eV, HSE06 was 1.1 to 2.6 eV narrower than the measured band gap."}}, "run_times": {"this_property": ["HSE06 single point with band energies (10 atoms, 20 k-points, bands at 4 k-points): 16 s on 16 vCPUs (AMD EPYC).", "HSE06 single point (10 atoms, 12 k-points): 19 s on 16 vCPUs (Intel Xeon).", "HSE06+SOC single point (10 atoms, 12 k-points): 48 s on 16 vCPUs (AMD EPYC).", "Together these used 22 vCPU-minutes."]}}